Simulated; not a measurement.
{"formula": "C13H14O2", "space_group": "P2_1", "property": "Bader charges", "method": {"name": "r²SCAN+rVV10, with Bader's analysis of the density", "program": "our DFT code", "known_error": "In our tests on over 100 crystals, our DFT code's and VASP's mean charges of an element differed by 0.01 e in the median, and by about 0.3 e at most, in perchlorates, where our DFT code's match a calculation with all the electrons."}, "notes": ["Sites are numbered by element in the order of the structure's list, and are given only where an element's atoms differ by 0.05 e or more.", "A Bader charge is not an oxidation state: in a salt it's usually smaller, and in an alloy it also counts how the atoms share the space.", "Our own script averages the atoms' charges, and gives any maximum of the density on a bond between two like atoms of a non-metal or metalloid to those atoms.", "The remaining notes are on the crystal's structure and ground state.", "In a crystal of molecules, the gap in r²SCAN+rVV10 was typically 35 to 45% narrower than by G₀W₀ in our tests."], "caution": "The crystal's structure or ground state is in some doubt; see the notes after the results.", "structure": {"cell": {"a": 6.063, "b": 11.399, "c": 7.555, "beta": 106.97}, "sites": [["C", "2a", 0.035, 0, 0.3541], ["C", "2a", 0.1105, 0.3487, 0.4687], ["C", "2a", 0.1231, 0.7049, 0.1341], ["C", "2a", 0.1529, 0.4159, 0.6387], ["C", "2a", 0.1685, 0.6489, 0.3053], ["C", "2a", 0.2758, 0.7862, 0.1016], ["C", "2a", 0.3512, 0.4002, 0.7811], ["C", "2a", 0.3708, 0.6732, 0.4426], ["C", "2a", 0.3905, 0.0477, 0.0007], ["C", "2a", 0.391, 0.4721, 0.9559], ["C", "2a", 0.3781, 0.3977, 0.1218], ["C", "2a", 0.4813, 0.8147, 0.2393], ["C", "2a", 0.4753, 0.2541, 0.5922], ["H", "2a", -0.0328, 0.685, 0.0249], ["H", "2a", 0.0245, 0.5911, 0.6609], ["H", "2a", 0.1001, 0.9804, 0.2369], ["H", "2a", 0.0476, 0.5852, 0.3294], ["H", "2a", 0.1783, 0.9929, 0.4803], ["H", "2a", 0.2349, 0.8261, 0.9664], ["H", "2a", 0.2317, -0.0031, 0.9564], ["H", "2a", 0.2061, 0.3606, 0.0982], ["H", "2a", 0.2487, 0.5343, 0.9307], ["H", "2a", 0.3916, 0.1079, 0.8884], ["H", "2a", 0.3866, 0.1008, 0.1203], ["H", "2a", 0.4134, 0.6304, 0.5764], ["H", "2a", 0.4125, 0.4538, 0.2441], ["H", "2a", 0.4965, 0.8267, 0.8461], ["O", "2a", 0.0603, 0.8553, 0.6643], ["O", "2a", 0.2771, 0.271, 0.4533]], "relaxed_in": "r²SCAN+rVV10", "starting_structure": "a measured one from the Crystallography Open Database"}, "values": {"mean_charges_e": {"C": 0.14, "H": 0.04, "O": -1.2}, "charges_of_unlike_sites_e": {"C1": -0.03, "C2": 1.51, "C3": -0.03, "C4": -0.01, "C5": -0.03, "C6": -0.04, "C7": -0.01, "C8": 0.0, "C9": -0.02, "C10": 0.07, "C11": -0.02, "C12": 0.0, "C13": 0.47, "H1": 0.06, "H2": 0.04, "H3": 0.04, "H4": 0.07, "H5": 0.05, "H6": 0.11, "H7": 0.02, "H8": 0.02, "H9": 0.02, "H10": 0.02, "H11": 0.0, "H12": 0.07, "H13": 0.01, "H14": 0.03, "O1": -1.23, "O2": -1.17}, "mean_basin_volumes_Å3": {"C": 9.6, "H": 6.5, "O": 16.3}}, "ground_state": {"method": "r²SCAN+rVV10", "program": "our DFT code", "energy_above_hull_meV_per_atom": 146, "magnetic_order": "none"}, "notes_on_the_results": {"notes": ["The remaining notes are on the crystal's structure and ground state.", "Its volume ends 9% smaller and its cell's a ends 6% shorter than in the measured structure from which it began. The calculation leaves out thermal and zero-point expansion."]}, "run_times": {"this_property": ["Our DFT code, r²SCAN+rVV10 single point with Bader charges (58 atoms, 90 k-points): 31 s on 16 vCPUs (AMD EPYC)."]}}